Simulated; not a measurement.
{"formula": "LaScAg2", "space_group": "P4/mmm", "property": "relaxed structure and formation energy", "method": {"name": "r²SCAN", "program": "dft", "known_error": "On alloys and other crystals with few anions or none in our tests, it missed measured formation enthalpies by 0.05 eV per atom and volumes by 1.5% on average. Its competing phases and elements may have used any of our builds. Put on one zero, their energies agreed within 0.13 meV per atom in nine of ten, but about one magnetic run in fifty ended in another state."}, "notes": ["A learned potential took the relaxation's first steps, and DFT finished it. No distortion of lower symmetry was looked for, except any that an order of spins or orbitals brings, so the crystal may be unstable against one.", "The hull is built from a list of measured and predicted phases of these elements, in the same method. Most of those were relaxed by a learned potential and then loosely by DFT, which in a few left the potential's cell as it was.", "In our tests the cohesive energies of 22 transition metals missed by 0.4 eV per atom on average, and a compound carries its elements' errors in proportion.", "The states at the Fermi level are averaged over about 0.1 eV.", "The formation energy is relative to double hcp La, hcp Sc (ferromagnetic in r²SCAN, unlike the real metal; the moments lower that metal by about 40 meV per Sc atom) and fcc Ag.", "Our list of phases has no other structure of this formula, so none was compared."], "structure": {"cell": {"a": 3.497, "c": 7.619}, "sites": [["La", "1a", 0, 0, 0], ["Sc", "1b", 0, 0, 0.5], ["Ag", "2h", 0.5, 0.5, 0.2967]], "relaxed_in": "r²SCAN", "before_relaxation": {"source": "a calculated one from the Alexandria database", "space_group": "P4/mmm", "cell": {"a": 3.544, "c": 7.559}, "sites": [["La", "1a", 0, 0, 0], ["Sc", "1b", 0, 0, 0.5], ["Ag", "2h", 0.5, 0.5, 0.294]]}}, "values": {"formation_energy_eV_per_atom": -0.248, "energy_above_hull_meV_per_atom": 19, "cohesive_energy_eV_per_atom": 3.67, "band_gap_eV": 0.0, "states_at_fermi_level_per_eV_per_atom": 0.81, "unenhanced_sommerfeld_coefficient_mJ_per_K2_per_mol_of_atoms": 1.9, "density_g_per_cm3": 7.12, "volume_Å3_per_atom": 23.3, "magnetic_order": "none", "dimensions_of_bonding": 3, "is_polar": false, "nearest_neighbours_Å": {"Sc–Ag": 2.92, "La–Ag": 3.35}, "neighbours": {"La": "8 Ag at 3.35 Å, 4 La at 3.50 Å and 2 Sc at 3.81 Å", "Sc": "8 Ag at 2.92 Å, 4 Sc at 3.50 Å and 2 La at 3.81 Å", "Ag": "4 Sc at 2.92 Å, 5 Ag (1 at 3.10 and 4 at 3.50 Å) and 4 La at 3.35 Å"}, "lowest_mixture_of_other_formulas": [{"formula": "ScAg", "space_group": "Pm-3m", "share_of_atoms": 0.5, "formation_energy_eV_per_atom": -0.266, "structure_is_from": "the Materials Project"}, {"formula": "LaAg", "space_group": "Pnma", "share_of_atoms": 0.5, "formation_energy_eV_per_atom": -0.268, "structure_is_by_analogy": true}], "energy_above_that_mixture_meV_per_atom": 19}, "notes_on_the_results": {"notes": ["No lower state came from starting with parallel or opposed spins. The first, coarse run had moments, which died in the relaxation."]}, "run_times": {"relaxation_and_ground_state": ["The learned potential PET-MAD, first guess at the structure, which DFT may not use (4 atoms): 10 s on 4 vCPUs (AMD EPYC).", "r²SCAN single point, 16 runs: from 6 s (4 atoms, 392 k-points, light settings) to 26 s (8 atoms, 192 k-points, spin-polarised, light settings) on 4 vCPUs (AMD EPYC), summing to 3.8 min.", "r²SCAN relaxation, 2 runs (4 atoms, 384 k-points, spin-polarised, 5 steps): 18 to 20 s each on 4 vCPUs (AMD EPYC).", "r²SCAN relaxation (4 atoms, 2,352 k-points, 5 steps): 13 s on 16 vCPUs (AMD EPYC).", "r²SCAN single point with band energies (4 atoms, 486 k-points, bands at 214 k-points): 13 s on 4 vCPUs (AMD EPYC).", "Together these used 23 vCPU-minutes."]}}